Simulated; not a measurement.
{"formula": "Ti2Sn", "space_group": "Cmcm", "property": "optical response and colour of a metal", "method": {"name": "r²SCAN", "program": "dft", "known_error": "In our tests on 21 metals, its reflectance near 633 nm missed the measured one by 4 percentage points in the median, but by 19 to 28 in copper, TiN and AuAl₂, and in an earlier test by 38 in VN."}, "notes": ["The spectrum is that of independent particles, without local fields or spin–orbit coupling. The free electrons' damping isn't calculated, but taken as 0.1 eV. The transitions between bands are smeared by 0.1 eV, and their lifetimes, which would smooth peaks and dips, are left out.", "A reflectance is a flat surface's at normal incidence, and the colour is that of its mirror reflection in daylight. They and ε are means over polarisations. The film is free-standing and has that mean ε, and the sunlight is AM1.5G. The sphere is far smaller than the wavelength, and a value for a range is a mean over photon energy.", "These are the figures of the magnetic order that is given, and can change much with that order. The plasma energy and colour can be far off if the moments are false.", "The lowest plasmon is taken as the first energy at which ε₁ rises through zero with an ε₂ under 2, or under 5 if that zero is sharp. The strongest peak of energy loss can lie far higher. Over 8 eV ε₁ often grazes zero, so the plasmon can be many eV wide, and another zero could have counted. Its energy hasn't been tested against measurement.", "The remaining notes are on the crystal's structure and ground state.", "r²SCAN can give a metal moments that are too large, or that the real one lacks, and can choose the wrong order."], "structure": {"cell": {"a": 3.626, "b": 13.944, "c": 4.416}, "sites": [["Ti", "4c", 0, 0.0697, 0.25], ["Ti", "4c", 0, 0.739, 0.25], ["Sn", "4c", 0, 0.3979, 0.25]], "relaxed_in": "r²SCAN", "starting_structure": "a calculated one from the Open Quantum Materials Database"}, "values": {"unscreened_plasma_energy_of_free_electrons_eV": 2.26, "least_unscreened_plasma_energy_over_polarisations_eV": 1.89, "polarisation_of_plasmon_and_onset": "along c", "lowest_plasmon_eV": 16.32, "interband_onset_eV": null, "reflectance_percent": {"450 nm": 49, "550 nm": 49, "633 nm": 53, "650 nm": 53}, "permittivity_at_633_nm": {"ε1": 2.1, "ε2": 21}, "interband_ε2": {"0.5 eV": 44, "0.75 eV": 41, "1 eV": 34, "1.25 eV": 28, "1.5 eV": 27, "2 eV": 20, "3 eV": 14, "5 eV": 9.9}, "colour_CIELAB": {"L*": 76, "a*": 2, "b*": 1, "C*": 2}, "sunlight_absorbed_by_an_opaque_piece_percent": 46, "daylight_through_a_10_nm_film_percent": 24, "width_of_hyperbolic_range_eV": 0.0, "absorption_of_a_small_sphere_in_water_um2_per_um3": {"400 to 700 nm": 14, "700 to 1350 nm": 4.5}, "mean_interband_ε2_from_800_to_2500_nm": 34}, "ground_state": {"method": "r²SCAN", "program": "dft", "energy_above_hull_meV_per_atom": 26, "magnetic_order": "ferrimagnetic"}, "notes_on_the_results": {"notes": ["The free electrons' plasma energy is 2.26 eV (2.3 along a, 1.9 along b and 2.5 along c). The plasmon is given for light polarised along c, where the crystal conducts best. That polarisation's ε₁ first rises through zero at 0.40 eV, but with an ε₂ of 56 that is too damped to count as a plasmon. The lowest zero that is sharp, or has little loss, is the plasmon at 16.32 eV.", "For light polarised along c, the ε₂ of the transitions between bands is already over 1 at 0.3 eV, the lowest energy that is looked at, so no onset is given. A clear window, in which it stays under 1 just above the plasmon, is looked for only where the plasmon lies under 5 eV.", "At 633 nm, depending on the polarisation, it reflects 51% along a, 55% along b and 53% along c, a contrast of 4 points.", "The absorption of a small sphere of it in water has no strong, clear peak between 0.5 and 5 eV, but rises to 47 μm² per μm³ by 5 eV. The sphere's plasmon needs ε₁ near −3.5 and a small ε₂.", "From 4.15 eV to 5.53 eV, ε₁ is negative for one polarisation and positive for another, and that is the widest of several such stretches. But to count as hyperbolic it has to be larger in size than ε₂ in both, and no such range is 0.05 eV wide. Within that stretch it comes nearest at 4.64 eV, where ε is −0.18 + 10i along a, 2.4 + 7.9i along b and −1.5 + 9.4i along c.", "The remaining notes are on the crystal's structure and ground state.", "The crystal lies 26 meV per atom above another structure of this formula, a measured one (COD 1527932) in space group P6_3/mmc."]}, "run_times": {"this_property": ["r²SCAN single point with independent-particle optics (6 atoms, 960 k-points, 93 bands, k·p interpolation between the k-points, spin-polarised): 78 s on 16 vCPUs (Intel Xeon)."]}}